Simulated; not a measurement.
{"formula": "Pu2PoO6", "space_group": "P-3m1", "property": "refractive index and optical absorption", "method": {"name": "r²SCAN by independent particles, moved to HSE06's gap, without excitons, local fields, phonons or spin–orbit coupling", "program": "dft", "known_error": "We have no test on magnets, and in our tests on 54 other crystals with direct gaps over 1.2 eV, it missed the refractive index measured below the gap by 3% on average."}, "notes": ["Spin–orbit coupling, which is left out, splits a partly filled f shell, and may change the gap and this spectrum markedly.", "The onsets share the error of HSE06's gap. We have no test on such magnets, and in our tests on four magnetic dioxides of actinides HSE06 missed the measured gap by 0.3 eV on average.", "The remaining notes are on the crystal's structure and ground state.", "Nearly all the compounds of Po from which the hull is built are copies of like elements' compounds, so a missing competing phase is likelier than usual.", "A partly filled 5f shell has several states in r²SCAN, and a calculation can end in one that is up to 0.1 eV per atom above the lowest, with another gap and another ranking of the magnetic orders.", "r²SCAN puts the filled 5f levels of plutonium too high and the empty ones too low, so the real gap may be much wider than r²SCAN's, as it was by 1.5 to 2 eV in our tests of three dioxides.", "With spin–orbit coupling a gap in r²SCAN is usually too narrow, so it needn't be nearer the real one than the gap without.", "r²SCAN can choose the wrong magnetic order, or give one to a crystal that really has none."], "caution": "Some of these results are doubtful; see the notes after them.", "values": {"refractive_index_at_long_wavelengths": 2.4, "electronic_permittivity": 5.76, "refractive_index_at_589_nm": 2.51, "refractive_index_at_589_nm_by_polarisation": {"across c": 2.48, "along c": 2.56}, "birefringence_at_long_wavelengths": 0.114, "birefringence_at_589_nm": 0.152, "abbe_number": 15, "onset_of_direct_absorption_at_1_per_μm_eV": 3.07, "onset_above_band_gap_eV": 0.18, "onset_of_direct_absorption_at_10_per_μm_eV": 3.2, "direct_absorption_at_589_nm_per_μm": 0, "efficiency_of_an_ideal_solar_cell_0.5_μm_thick_by_direct_absorption_percent": 3.6}, "structure": {"cell": {"a": 3.833, "c": 9.371}, "sites": [["Pu", "2d", "1/3", "2/3", 0.3343], ["Po", "1a", 0, 0, 0], ["O", "2c", 0, 0, 0.2508], ["O", "2d", "1/3", "2/3", 0.0843], ["O", "2d", "1/3", "2/3", 0.5819]], "relaxed_in": "r²SCAN", "starting_structure": "a guess, made by putting other elements into another crystal's structure, with its cell estimated from like compounds, by learned potentials and a fit to DFT's volumes"}, "ground_state": {"method": "r²SCAN", "program": "dft", "energy_above_hull_meV_per_atom": 23, "magnetic_order": "antiferromagnetic"}, "notes_on_the_results": {"notes": ["Every transition is moved up by 1.63 eV, which makes the least direct gap 3.04 eV, as in HSE06. The band gap in HSE06 is 2.88 eV, and without phonons nothing is absorbed between the two.", "The transition across r²SCAN's least direct gap is forbidden or nearly so: its Kane energy 2|p|²/m is under 0.01 eV. No transition at that point up to 3.0 eV higher has a mean Kane energy of 1 eV.", "The polarisations' onsets lie close together: their spread, from where one reaches 1 per μm to where all do, is 0.02 eV.", "Up to 10 eV, the mean ε₂, smoothed by 0.1 eV, has peaks of 2.0 at 3.3 eV, 2.0 at 3.8 eV and 9.5 at 7.8 eV.", "Sunlight (AM1.5G) offers 2.5 mA/cm² above the band gap of 2.88 eV, of which a film 500 nm thick on a mirror, with no reflection at its front, absorbs 1.5 by direct transitions. With only the radiative loss of a perfect absorber with that gap, a film's efficiency would be 3.6%. That is as uncertain as the absorption near the edge.", "The shift exceeds the gap that it corrects, so the strength of the absorption near the edge is uncertain. Where that absorption is strong, the index is uncertain too, even at long wavelengths. In a magnet one shift for all transitions is crude, and those within an ion's own shell, which colour many such crystals, are missing. Its magnetic order, with its orbitals, has less symmetry than the given structure, and so adds to any difference between polarisations. Domains, or warmth, would average that part out. With Pu and Po, spin–orbit coupling could lower the edge by anything from almost nothing to about 1.2 eV, and no value from this spectrum is corrected for that. If p, d or f levels of Pu and Po form a band edge, spin–orbit coupling mixes them, which can brighten a weak or forbidden transition, though not one that parity forbids. r²SCAN misplaces the f levels of Pu, so the transitions from or to them are unreliable.", "The order of its spins splits polarisations that the given structure makes alike, so the spread of the onsets is unsure, and the birefringence may owe something to that order.", "The remaining notes are on the crystal's structure and ground state.", "The ground state's moments on plutonium are the spins alone, without the orbital moments that spin–orbit coupling brings. The real moments on plutonium, and their order, may be quite different, or they may vanish.", "In its magnetic order, a distortion strains the crystal by up to 0.5% and shifts atoms by up to 0.03 Å, which is averaged out in the structure that is given."]}, "run_times": {"this_property": ["HSE06 single point with band energies, 2 runs (18 atoms, 36 k-points, bands at 7 k-points, spin-polarised): 9.4 to 39 min each on 16 vCPUs (Intel Xeon).", "PBEsol+U single point, 2 runs (18 atoms, 18 k-points, spin-polarised): 24 to 34 s each on 4 vCPUs (Intel Xeon).", "PBEsol+U search for the lowest filling of the orbitals (18 atoms, 18 k-points, spin-polarised, light settings): 2.0 min on 4 vCPUs (Intel Xeon).", "r²SCAN single point with independent-particle optics, 2 runs (18 atoms, 288 k-points, spin-polarised): 48 s (1 k-point for the optics, 72 empty bands) and 26 min (101 empty bands, k·p interpolation between the k-points) on 16 vCPUs.", "Together these used 20 vCPU-hours."]}}